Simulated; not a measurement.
{"formula": "Cs2CaAt2Cl2", "space_group": "I4/mmm", "property": "electric field gradients and quadrupole couplings", "method": {"name": "r²SCAN+rVV10", "program": "dft", "known_error": "In our tests on 74 crystals, 83 quadrupole couplings of various elements lay typically 10% from the measured ones, and within 25% four times in five, though small ones can be far off."}, "notes": ["The gradients are for atoms at rest. Vzz is the tensor's principal value of largest size. A coupling is the size of eQVzz/h, for the isotope's tabulated quadrupole moment Q (Stone, IAEA, INDC(NDS)-0833, 2021).", "Spin–orbit coupling is left out, which can move the gradients at and beside At. In our tests it moved some heavy elements' by next to nothing, and Bi's in Bi₂Se₃ by over half.", "We haven't compared a gradient at At with measurement, so the known error doesn't cover it.", "The remaining notes are on the crystal's structure and ground state.", "Nearly all the compounds of At from which the hull is built are copies of like elements' compounds, so a missing competing phase is likelier than usual.", "Spin–orbit coupling, left out unless a result names it, is strong in At. In our r²SCAN tests it raised four astatides' formation energies by 0.2 eV per At atom, lowered KAtF₄'s by as much, and narrowed the astatides' gaps by up to 0.9 eV.", "The gap in r²SCAN+rVV10 is typically 20 to 30% too narrow, by our tests.", "With spin–orbit coupling a gap in r²SCAN+rVV10 is usually too narrow, so it needn't be nearer the real one than the gap without."], "structure": {"cell": {"a": 5.464, "c": 19.151}, "sites": [["Cs", "4e", 0, 0, 0.3718], ["Ca", "2a", 0, 0, 0], ["At", "4e", 0, 0, 0.1679], ["Cl", "4c", 0, 0.5, 0]], "relaxed_in": "r²SCAN+rVV10", "starting_structure": "a guess, made by putting other elements into another crystal's structure, with its cell estimated from like compounds, by learned potentials and a fit to DFT's volumes"}, "values": {"sites": {"Cs": {"Vzz_1e21_V_per_m2": 1.71, "asymmetry": 0.0, "isotope": "133Cs", "quadrupole_coupling_size_MHz": 0.142, "highest_NQR_line_MHz": 0.03}, "Ca": {"Vzz_1e21_V_per_m2": 0.85, "asymmetry": 0.0, "isotope": "43Ca", "quadrupole_coupling_size_MHz": 0.841, "highest_NQR_line_MHz": 0.18}, "At": {"Vzz_1e21_V_per_m2": 18.2, "asymmetry": 0.0}, "Cl": {"Vzz_1e21_V_per_m2": 4.07, "asymmetry": 0.24, "Vzz_axis": "at right angles to c (towards a neighbouring Ca)", "isotope": "35Cl", "quadrupole_coupling_size_MHz": 8.04, "highest_NQR_line_MHz": 4.06}}}, "ground_state": {"method": "r²SCAN+rVV10", "program": "dft", "energy_above_hull_meV_per_atom": 0, "magnetic_order": "none"}, "notes_on_the_results": {"notes": ["By Löwdin's projections, Cl's p orbital along the axis of Vzz holds 1.81 electrons, and the two across it 1.85 each on average. These counts move charge from anions to cations, so they compare only between sites with like neighbours, and to about 0.03 electron. In our tests an imbalance of under 0.2 electron followed the gradient poorly."]}, "run_times": {"this_property": ["r²SCAN+rVV10 single point with electric field gradients (7 atoms, 147 k-points): 29 s on 4 vCPUs (Intel Xeon).", "r²SCAN+rVV10 single point (7 atoms, 147 k-points): 34 s on 4 vCPUs (Intel Xeon).", "Together these used 4.2 vCPU-minutes."]}}